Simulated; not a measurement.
{"formula": "Zr3Zn2Al", "space_group": "P4/mmm", "property": "orbital make-up of the electronic states", "method": {"name": "r²SCAN, with Löwdin's projections of the states", "program": "our DFT code", "known_error": "In our tests on 61 crystals, our DFT code and VASP agreed within 0.05 eV on a centre and 1 point on a share nine times in ten, but another choice of orbitals often changes a share by 10 to 60% of itself, and typically moves a centre by 0.1 eV, or by 0.3 for an early metal's d and 0.7 for a metal's p."}, "notes": ["Our DFT code projects the states on free atoms' orbitals, made orthogonal by Löwdin's method, and our own script averages over energy, so counts and shares are approximate.", "A shell's centre is the mean energy of the middle 80% of its filled states, over all its element's atoms, and its marks are the means around their 10% and 90% points. Its count includes its share of the bonds, so a formally empty shell has one too.", "In our tests against measurement (in arXiv:1505.05245 and arXiv:2007.11150), r²SCAN put the d states of Zn and Cd 1.6 to 3.2 eV too high.", "Energies are from the Fermi level, and states are counted down to −17 eV. A shell may have gaps between its marks, so its centre is a mean and needn't be a level. Weight in a distant band can pull a mark far out, and the centre too.", "Densities of states are of both spins, and are converged to about 5%, except beside narrow peaks and in dips. Those at the Fermi level are averaged over about 0.1 eV, so beside a steep edge they take in its tail.", "The rest of the states lies in shells that aren't named, such as most elements' outer s, or in no orbital, as between the atoms. Most metals' empty p shells aren't projected on, so their neighbours' counts and shares take in part of that weight."], "structure": {"cell": {"a": 3.094, "c": 11.661}, "sites": [["Zr", "1a", 0, 0, 0], ["Zr", "2g", 0, 0, 0.3279], ["Zn", "2h", 0.5, 0.5, 0.1627], ["Al", "1d", 0.5, 0.5, 0.5]], "relaxed_in": "r²SCAN", "starting_structure": "a calculated one from the Alexandria database"}, "values": {"filled_shells": {"Zr 4d": {"electrons_per_atom": 3.4, "centre_eV": -1.73, "lower_mark_eV": -4.8, "upper_mark_eV": -0.3}, "Zn 3d": {"electrons_per_atom": 9.9, "centre_eV": -7.26, "lower_mark_eV": -7.4, "upper_mark_eV": -7.1}, "Al 3p": {"electrons_per_atom": 2.3, "centre_eV": -2.74, "lower_mark_eV": -6.0, "upper_mark_eV": -1.0}}, "states_at_the_fermi_level_per_eV_per_atom": 0.66, "mean_states_per_eV_per_atom_in_ranges_from_the_fermi_level": {"−1.5 to 0 eV": 0.77, "−0.3 to 0 eV": 0.63, "0 to 0.3 eV": 0.76, "0 to 1.5 eV": 0.57}, "shares_at_the_fermi_level_percent": {"Zr 4d": 81, "Al 3p": 4, "Zn 3d": 1, "the rest": 14}, "states_at_the_fermi_level_per_eV_per_atom_of_its_element": {"Zr 4d": 1.07, "Zn 3d": 0.012, "Al 3p": 0.16}}, "ground_state": {"method": "r²SCAN", "program": "our DFT code", "energy_above_hull_meV_per_atom": 52, "magnetic_order": "none"}, "notes_on_the_results": {"notes": ["Within 1.5 eV of the Fermi level the density of states, per eV and atom and averaged over about 0.1 eV, is highest (0.99) at −1.05 eV. It stays above half of that from −2.53 to +0.97 eV, which reaches beyond those 1.5 eV. Within 1.5 eV of the Fermi level it is lowest (0.39) at +1.15 eV."]}, "run_times": {"this_property": ["Our DFT code, r²SCAN single point with density of states (6 atoms, 363 k-points, 2,646-point k-mesh for the density of states): 25 s on 4 vCPUs (AMD EPYC)."]}}